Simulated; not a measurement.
{"formula": "Sb2S3", "space_group": "Pnma", "property": "the optical frequencies, with the atoms that move in each", "method": {"name": "lattice dynamics at Γ, starting from the crystal as relaxed in revPBE+D3", "program": "our DFT code", "run_in": "revPBE+D3", "as_run": ["Our DFT code calculated the vibrations at Γ by perturbation theory in revPBE+D3, for the relaxed crystal."], "in_general": "The harmonic frequencies at the zone centre of the primitive cell are calculated in the ground state's own method and magnetic order, for a metal or an insulator. They leave out the longitudinal shift, anharmonicity and the rest of the zone, so they can't show that a crystal is stable. Against 15 or more crystals' measurements, r²SCAN's and HSE06's highest frequency was typically 2 or 3% off, more if soft. Our DFT code gives the force constants, or VASP the forces on displaced atoms, from which our own scripts take them. The scripts impose the crystal's symmetry and the acoustic sum rule, and find the modes."}, "notes": ["Our DFT code calculated the vibrations at Γ by perturbation theory in revPBE+D3, for the relaxed crystal."], "values": {"lowest_optical_vibration_at_Γ_in_cm⁻¹": 32, "highest_vibration_at_Γ_without_the_longitudinal_shift_in_cm⁻¹": 327}, "structure": {"cell": {"a": 10.905, "b": 3.825, "c": 10.813}, "sites": [["Sb", "4c", 0.0147, 0.25, 0.1738], ["Sb", "4c", 0.3412, 0.25, 0.965], ["S", "4c", 0.0525, 0.25, 0.6271], ["S", "4c", 0.2138, 0.25, 0.3033], ["S", "4c", 0.3757, 0.25, 0.5594]], "relaxed_in": "revPBE+D3", "starting_structure": "a measured one from the Crystallography Open Database"}, "notes_on_the_results": {"notes": ["Optical vibrations at Γ in cm⁻¹, each with the element that has the largest share of its kinetic energy: 32 (82% Sb), 37 (85% Sb), 46 (97% Sb), 49 (96% Sb), 51 (89% Sb), 56 (91% Sb), 57 (80% Sb), 61 (91% Sb), 62 (91% Sb), 69 (91% Sb), 69 (91% Sb), 77 (86% Sb), 79 (73% Sb), 84 (72% Sb), 87 (67% Sb), 90 (57% Sb), 101 (84% Sb), 108 (82% Sb), 116 (82% Sb), 123 (72% S), 127 (89% Sb), 131 (52% S), 137 (84% Sb), 141 (70% S), 142 (82% S), 180 (97% S), 184 (94% S), 192 (98% S), 200 (97% S), 203 (93% S), 204 (94% S), 207 (96% S), 208 (94% S), 208 (86% S), 210 (85% S), 213 (97% S), 216 (99% S), 224 (93% S), 228 (92% S), 238 (96% S), 241 (96% S), 245 (79% S), 250 (93% S), 254 (89% S), 255 (95% S), 256 (79% S), 258 (90% S), 267 (85% S), 280 (88% S), 282 (95% S), 286 (90% S), 294 (84% S), 296 (87% S), 301 (87% S), 302 (90% S), 306 (80% S), 327 (83% S). In a polar crystal these are the transverse frequencies.", "Each element's frequency in cm⁻¹, if one of its atoms moved in every primitive cell, all in step, with the other atoms held, as a root mean square over sites and directions: Sb 119 and S 225. That leaves out the forces between an atom and its own copies, the nearest 3.8 Å away, so an atom that moved alone could be far faster. The root mean square of all the frequencies at Γ, with the three acoustic ones as zero, is 190 cm⁻¹."]}, "run_times": {"this_calculation": ["Our DFT code, revPBE+D3 DFPT Γ-point phonons with their ground state, 2 runs (20 atoms): 9.2 min (48 k-points) and 23 min (224 k-points) on 16 vCPUs (Intel Xeon)."]}}